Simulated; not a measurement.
{"formula": "YZr6Sn4", "space_group": "R-3m", "property": "relaxed structure and formation energy", "method": {"name": "r²SCAN", "program": "dft", "known_error": "On alloys and other crystals with few anions or none in our tests, it missed measured formation enthalpies by 0.05 eV per atom and volumes by 1.5% on average. Its competing phases and elements may have used any of our builds. Put on one zero, their energies agreed within 0.13 meV per atom in nine of ten, but about one magnetic run in fifty ended in another state."}, "notes": ["A learned potential took the relaxation's first steps, and DFT finished it. No distortion of lower symmetry was looked for, except any that an order of spins or orbitals brings, so the crystal may be unstable against one.", "The values with spin–orbit coupling rest on a further run, with no atom moved. All the others leave it out.", "The hull is built from a list of measured and predicted phases of these elements, in the same method. Most of those were relaxed by a learned potential and then loosely by DFT, which in a few left the potential's cell as it was.", "In our tests the cohesive energies of 22 transition metals missed by 0.4 eV per atom on average, and a compound carries its elements' errors in proportion.", "The states at the Fermi level are averaged over about 0.1 eV.", "A label such as Sn1 counts that element's sites, in the structure's order.", "The formation energy is relative to hcp Y (ferromagnetic in r²SCAN, unlike the real metal; the moments lower that metal by about 40 meV per Y atom), ω-Zr (lower in r²SCAN than its usual form) and grey Sn.", "Our list of phases has no other structure of this formula, so none was compared.", "r²SCAN puts grey tin, the reference for Sn, about 0.1 eV per atom too far below white tin, the metal (against the real difference in Mehl et al., arXiv:2010.07168). So a metal's formation energy can be about 0.1 eV too high for each Sn atom, as our fit to measured intermetallics also finds, with a wide scatter. That changes its energy above the hull only where elemental Sn is a competing phase."], "structure": {"cell": {"a": 6.119, "c": 23.942}, "sites": [["Y", "3a", 0, 0, 0], ["Zr", "18h", 0.1659, 0.8341, 0.4382], ["Sn", "6c", 0, 0, 0.1241], ["Sn", "6c", 0, 0, 0.3329]], "relaxed_in": "r²SCAN", "before_relaxation": {"source": "a calculated one from the Open Quantum Materials Database", "space_group": "R-3m", "cell": {"a": 6.102, "c": 24.058}, "sites": [["Y", "3a", 0, 0, 0], ["Zr", "18h", 0.1655, 0.8345, 0.4383], ["Sn", "6c", 0, 0, 0.1238], ["Sn", "6c", 0, 0, 0.3327]]}}, "values": {"formation_energy_eV_per_atom": -0.572, "energy_above_hull_meV_per_atom": 82, "cohesive_energy_eV_per_atom": 5.24, "band_gap_eV": 0.0, "states_at_fermi_level_per_eV_per_atom": 0.83, "unenhanced_sommerfeld_coefficient_mJ_per_K2_per_mol_of_atoms": 1.96, "density_g_per_cm3": 7.13, "volume_Å3_per_atom": 23.53, "magnetic_order": "none", "formation_energy_with_spin_orbit_eV_per_atom": -0.573, "band_gap_with_spin_orbit_eV": 0.0, "states_at_fermi_level_with_spin_orbit_per_eV_per_atom": 0.83, "dimensions_of_bonding": 3, "is_polar": false, "nearest_neighbours_Å": {"Y–Sn": 2.97, "Zr–Zr": 3.05, "Zr–Sn": 3.06}, "neighbours": {"Y": "8 Sn (2 at 2.97 and 6 at 3.53 Å, the nearest two 180° apart)", "Zr": "6 Zr (2 at 3.05, 2 at 3.07 and 2 at 3.44 Å) and 5 Sn (1 at 3.06, 2 at 3.07 and 2 at 3.09 Å)", "Sn1": "1 Y at 2.97 Å and 9 Zr (3 at 3.06 and 6 at 3.09 Å)", "Sn2": "6 Zr at 3.07 Å, 3 Y at 3.53 Å and 3 Sn at 3.53 Å"}, "shortest_distances_of_other_pairs_Å": {"Y–Zr": 3.96}, "lowest_mixture_of_other_formulas": [{"formula": "Zr5Sn3", "space_group": "P6_3/mcm", "share_of_atoms": 0.727, "formation_energy_eV_per_atom": -0.633, "structure_is_from": "the Materials Project"}, {"formula": "YZrSn", "space_group": "P4/nmm", "share_of_atoms": 0.273, "formation_energy_eV_per_atom": -0.708, "structure_is_from": "Alexandria"}], "energy_above_that_mixture_meV_per_atom": 82}, "notes_on_the_results": {"notes": ["No lower state came from starting with parallel or opposed spins."]}, "run_times": {"relaxation_and_ground_state": ["The learned potential PET-MAD, first guess at the structure, which DFT may not use (11 atoms): 10 s on 4 vCPUs (AMD EPYC).", "r²SCAN single point, 9 runs (11 atoms): from 8 s (49 k-points, spin-polarised) to 33 s (196 k-points, spin-polarised, light settings) on 4 vCPUs (AMD EPYC), summing to 2.9 min.", "r²SCAN single point, 10 runs (spin-polarised, light settings): from 15 s (11 atoms, 196 k-points) to 61 s (22 atoms, 100 k-points) on 16 vCPUs, summing to 4.7 min.", "r²SCAN relaxation (11 atoms, 196 k-points, 5 steps): 11 s on 16 vCPUs (AMD EPYC).", "r²SCAN single point with band energies (11 atoms, 196 k-points, bands at 111 k-points): 9 s on 16 vCPUs (AMD EPYC).", "r²SCAN single point with density of states (11 atoms, 108 k-points, 864-point k-mesh for the density of states): 8 s on 16 vCPUs (Intel Xeon).", "r²SCAN+SOC single point with density of states (11 atoms, 108 k-points, 864-point k-mesh for the density of states): 27 s on 16 vCPUs (Intel Xeon).", "Together these used 1.7 vCPU-hours."]}}